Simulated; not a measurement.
{"formula": "MoTeO6", "space_group": "R-3", "property": "electronic permittivity and Born charges", "method": {"name": "HSE06 perturbation theory, with the ions held, on the structure from r²SCAN", "program": "dft", "known_error": "In our tests of HSE06 on 19 crystals without moments, the electronic permittivity was typically 2% from the measured one, and at worst 35% too low."}, "notes": ["The indices and the reflectance, at normal incidence, hold well below the gap and above the vibrations, and the polarisability is by Clausius and Mossotti's relation. A single permittivity is a mean over directions, and the single index and the reflectance follow from the mean electronic permittivity. The principal indices are listed lowest first, and the birefringence is their spread.", "Tensors have x along a and y in the plane of a and b, and a Born tensor is that of the atom at its site's listed position, with a row for each direction of the field.", "The structure's stability wasn't tested in HSE06.", "The values leave out spin–orbit coupling.", "The remaining notes are on the crystal's structure and ground state.", "The gap in r²SCAN is typically 20 to 30% too narrow, by our tests."], "structure": {"cell": {"a": 5.05, "c": 13.12}, "sites": [["Mo", "3a", 0, 0, 0], ["Te", "3b", 0, 0, 0.5], ["O", "18f", -0.0002, 0.3927, 0.2506]], "relaxed_in": "r²SCAN", "starting_structure": "a calculated one from the Alexandria database"}, "values": {"electronic_permittivity": 5.64, "refractive_index": 2.37, "principal_refractive_indices": [2.354, 2.354, 2.417], "birefringence": 0.063, "reflectance_below_the_gap": 0.166, "electronic_polarisability_Å3_per_formula_unit": 14.0, "electronic_permittivity_tensor": [[5.54, 0, 0], [0, 5.54, 0], [0, 0, 5.84]], "born_charges_e": [{"site": "Mo", "mean": 8.87, "tensor": [[8.74, -2.22, 0], [2.22, 8.74, 0], [0, 0, 9.13]]}, {"site": "Te", "mean": 8.25, "tensor": [[7.92, 2.09, 0], [-2.09, 7.92, 0], [0, 0, 8.9]]}, {"site": "O", "mean": -2.85, "tensor": [[-3.82, -0.91, 1.96], [-0.95, -1.73, 0.81], [2.02, 0.67, -3.01]]}]}, "ground_state": {"method": "r²SCAN", "program": "dft", "energy_above_hull_meV_per_atom": 56, "magnetic_order": "none"}, "run_times": {"this_property": ["HSE06 single point (8 atoms, 50 k-points): 6 s on 16 vCPUs (Intel Xeon).", "HSE06 DFPT permittivity and Born charges with their ground state (8 atoms, 50 k-points, further k-points of its own for the field's response): 30 s on 16 vCPUs (Intel Xeon).", "Together these used 9.6 vCPU-minutes."]}}